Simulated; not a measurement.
{"formula": "CdNiGa4O8", "space_group": "R3m", "property": "relaxed structure and formation energy", "method": {"name": "r²SCAN+U (U = 2.4 eV on Ni)", "program": "dft", "known_error": "On oxides and halides with a U in our tests, it missed measured formation enthalpies by 0.03 eV per atom and volumes by 1% on average. Its competing phases and elements may have used any of our builds. Put on one zero, their energies agreed within 0.13 meV per atom in nine of ten, but about one magnetic run in fifty ended in another state."}, "notes": ["A learned potential took the relaxation's first steps, and DFT finished it. No distortion of lower symmetry was looked for, except any that an order of spins or orbitals brings, so the crystal may be unstable against one.", "The hull is built from a list of measured and predicted phases of these elements, in the same method. Most of those were relaxed by a learned potential and then loosely by DFT, which in a few left the potential's cell as it was.", "The energies of the metals with a U, and of O₂, F₂ and Cl₂, each have a shift that is fitted to measured formation enthalpies.", "A label such as Ga1 counts that element's sites, in the structure's order.", "The formation energy is relative to hcp Cd, Ni's fitted energy, α-Ga and O₂'s fitted energy.", "Our list of phases has no other structure of this formula, so none was compared.", "Its gap is called direct or indirect in the zone of the magnetic cell, which is twice as large as the crystal's primitive cell and folds its bands.", "In our tests on oxides of divalent Mn or Ni, the gap in r²SCAN with a U was mostly too narrow, by up to 1.8 eV.", "r²SCAN+U can choose the wrong magnetic order, or give one to a crystal that really has none."], "values": {"formation_energy_eV_per_atom": -1.898, "energy_above_hull_meV_per_atom": 51, "band_gap_eV": 1.49, "gap_is_direct": true, "least_direct_gap_eV": 1.49, "density_g_per_cm3": 6.34, "volume_Å3_per_atom": 10.82, "magnetic_order": "antiferromagnetic", "kind_of_order_is_decided_in_this_method": true, "net_moment_μB_per_formula_unit": 0.0, "dimensions_of_bonding": 3, "is_polar": true, "nearest_neighbours_Å": {"Ga–O": 1.92, "Ni–O": 2.01, "Cd–O": 2.08}, "neighbours": {"Cd": "4 O (3 at 2.08 and 1 at 2.09 Å) [CdO₄ tetrahedron]", "Ni": "6 O (3 at 2.01 and 3 at 2.13 Å) [NiO₆ octahedron, angles 80 to 98°]", "Ga1": "4 O (3 at 1.92 and 1 at 1.96 Å) [GaO₄ tetrahedron]", "Ga2": "6 O at 1.93 to 2.10 Å [GaO₆ octahedron, angles 82 to 96°]", "O1": "3 Ga at 1.97 Å and 1 Cd at 2.09 Å", "O2": "4 Ga (1 at 1.96 and 3 at 2.10 Å)", "O3": "3 Ga (1 at 1.92 and 2 at 2.05 Å) and 1 Ni at 2.13 Å", "O4": "2 Ga at 1.93 Å, 1 Ni at 2.01 Å and 1 Cd at 2.08 Å"}, "shortest_distances_of_other_pairs_Å": {"Ga–Ga": 2.93, "Ni–Ga": 2.94, "Cd–Ga": 3.48, "Cd–Ni": 3.51}, "lowest_mixture_of_other_formulas": [{"formula": "CdGa2O4", "space_group": "Fd-3m", "share_of_atoms": 0.5, "formation_energy_eV_per_atom": -1.947, "structure_is_from": "the Materials Project"}, {"formula": "NiGa2O4", "space_group": "P4_122", "share_of_atoms": 0.5, "formation_energy_eV_per_atom": -1.951, "structure_is_from": "OQMD"}], "energy_above_that_mixture_meV_per_atom": 51}, "structure": {"cell": {"a": 5.98, "c": 14.669}, "sites": [["Cd", "3a", 0, 0, 0], ["Ni", "3a", 0, 0, 0.3758], ["Ga", "3a", 0, 0, 0.7567], ["Ga", "9b", 0.1631, 0.8369, 0.2114], ["O", "3a", 0, 0, 0.1421], ["O", "3a", 0, 0, 0.6228], ["O", "9b", 0.159, 0.841, 0.4676], ["O", "9b", 0.1884, 0.8116, 0.951]], "relaxed_in": "r²SCAN+U (U = 2.4 eV on Ni)", "before_relaxation": {"source": "a calculated one from the Alexandria database", "space_group": "R3m", "cell": {"a": 6.069, "c": 14.849}, "sites": [["Cd", "3a", 0, 0, 0], ["Ni", "3a", 0, 0, 0.3765], ["Ga", "3a", 0, 0, 0.7577], ["Ga", "9b", 0.1627, 0.8373, 0.2122], ["O", "3a", 0, 0, 0.1426], ["O", "3a", 0, 0, 0.6234], ["O", "9b", 0.1585, 0.8415, 0.4679], ["O", "9b", 0.1889, 0.8111, 0.9521]]}}, "notes_on_the_results": {"notes": ["Through its 4 O, Cd shares corners with 3 Ni and 9 Ga. Through its 6 O, Ni shares edges with 6 Ga, and corners with 3 Cd and 3 Ga. Through its 4 O, Ga1 shares corners with 3 Ni and 9 Ga (Ga–O–Ga 123°). Through its 6 O, Ga2 shares edges with 2 Ni and 4 Ga, and corners with 3 Cd and 3 Ga (Ga–O–Ga 123°).", "Occupations of the d shells' natural orbitals, out of 1 for each spin, with U = 2.4 eV on Ni: Ni, majority 1.00 × 5 and minority 1.00 × 2, 0.99, 0.15 × 2."]}, "run_times": {"relaxation_and_ground_state": ["The learned potential PET-OMat, first guess at the structure, which DFT may not use (14 atoms): 12 s on 4 vCPUs (Intel Xeon).", "r²SCAN+U single point, 5 runs: from 8 s (14 atoms, 4×4×4 k-mesh, light settings) to 45 s (14 atoms, 320 k-points, spin-polarised) on 4 vCPUs (Intel Xeon), summing to 1.9 min.", "r²SCAN+U single point, 4 runs (spin-polarised): from 14 s (28 atoms, 32 k-points, light settings) to 30 s (28 atoms, 200 k-points) on 16 vCPUs (Intel Xeon), summing to 79 s.", "r²SCAN+U relaxation (14 atoms, 4×4×4 k-mesh, spin-polarised, 7 steps): 36 s on 4 vCPUs (Intel Xeon).", "r²SCAN+U single point with band energies, 2 runs (28 atoms, 200 k-points, spin-polarised): 31 s (bands at 3 k-points) and 46 s (bands at 39 k-points) on 16 vCPUs (Intel Xeon).", "Together these used 52 vCPU-minutes."]}}